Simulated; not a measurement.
{"material": "P-62m Pd₂Si(10-10) on Fm-3m ZrC(100)", "family": "joints between two conductors", "design": {"substrate": "ZrC", "film": "Pd2Si", "fit": 1}, "method": "One abrupt interface between two stoichiometric slabs in vacuum, at 0 K, with the film strained to the substrate. Indices are on the axes of each space group's standard setting. Each crystal was relaxed beforehand in r²SCAN+rVV10 in VASP. The learned potential PET-MAD ranked its faces and endings, and with D3 chose the arrangement, and but for magnetic metals and some other magnets set the film's thinning and inner displacements and each slab's far face, which DFT holds as they are. r²SCAN+rVV10 in our DFT code (PAW, 480 eV, dipole correction) relaxed up to 6 Å on each side of the interface, and the same atoms of each slab alone, for up to three pairs of endings. The values are those of the pair with the highest work of separation less the cost of its two cuts, which is the potential's less what the bare slabs gain in DFT.", "check_against_measurements": {"summary": "The works were compared with published values for 30 pairs. The 6 pairs of solid elements, whose values rest on estimated surface energies, were 0.27 J/m² off (root mean square), but the 24 of a metal on a carbide, nitride or boride, mostly measured as liquid drops and then raised by 28% (the median by which the solid metals' calculated surface energies exceed their liquids' measured surface tensions), were 1.3 J/m² too high on average, and their differences hardly beat predicting none (1.15 against 1.26 J/m²). The work functions of 41 faces, nearly all of elements, were 0.31 eV off, and 0.11 eV too low on average. Works between other compounds, and the distance, are unchecked. About a fifth of the library was added after this comparison: most of its magnets, ordered alloys and semimetals, every crystal of over 24 atoms, and those with Pr, Nd or a noble gas.", "properties": {"work of separation": {"bar": "missed, with an error in a change of 1.18 J/m², against a bar of 0.45 and 1.44 for predicting no change", "least_change_taken_as_resolved": "1.45 J/m²"}, "contact potential": {"bar": "missed, with an error in a change of 0.41 eV, against a bar of 0.30 and 0.82 for predicting no change", "least_change_taken_as_resolved": "0.45 eV"}}}, "warnings": ["Nothing tests how far the two crystals would react in time, or whether this interface could be grown. Other faces, endings or oxygen contents can give very different values."], "substrate": {"formula": "ZrC", "space_group": "Fm-3m", "lattice_lengths_A": [4.705, 4.705, 4.705], "face": "(100)", "cells_in_the_ending": 1, "outer_planes_before_relaxing": "ZrC, ZrC at 2.4 Å", "on_the_relaxed_bare_face": "each element's outermost atom lies at a depth of 0.0 Å for C and 0.1 Å for Zr", "bare_work_function_eV": 4.09}, "film": {"formula": "Pd2Si", "space_group": "P-62m", "lattice_lengths_A": [6.466, 6.466, 3.492], "face": "(10-10)", "cells_in_the_ending": 1, "outer_planes_before_relaxing": "Pd, Si at 0.4 Å, Pd at 0.7 Å, Pd at 1.9 Å", "on_the_relaxed_bare_face": "each element's outermost atom lies at a depth of 0.0 Å for Pd and 0.3 Å for Si", "note": "The lattice lengths are the unstrained crystal's, and the bare levels the strained film's.", "bare_work_function_eV": 4.72}, "fit": "1 cell of Pd₂Si(10-10) on 2 of ZrC(100), with [0001] along [011], in 22.1 Å² and 47 atoms; the film is strained by +2.9% and −4.7% in the plane and +1.5% along its normal", "values": {"work_of_separation_J_per_m2": 3.07, "shortest_distance_across_A": 1.9, "contact_potential_eV": 0.63}, "standard_errors": {}, "definitions": {"work_of_separation_J_per_m2": "The energy to part the interface into two relaxed slabs, with the film still strained.", "shortest_distance_across_A": "The shortest distance between an atom of the substrate and one of the film.", "contact_potential_eV": "The film's work function less the substrate's, on the bare faces that join."}, "search": ["the learned potential PET-MAD, with D3's dispersion, relaxed 30 placings of 3 pairs of endings, and has a work of separation of 3.41 J/m² for this one", "ZrC ends, before relaxing and in one cell of its face, in ZrC, ZrC at 2.4 Å", "Pd₂Si ends, before relaxing and in one cell of its face, in Pd, Si at 0.4 Å, Pd at 0.7 Å, Pd at 1.9 Å"], "other_endings": ["in the same DFT with Pd₂Si ending in Pd, Si at 0.3 Å, Pd at 0.7 Å, Pd₂Si at 2.2 Å, which ranks 0.16 J/m² behind: contact potential +0.78 eV and work of separation 2.78 J/m², with a bare work function of 4.87 eV for Pd₂Si and Pd–C nearest across (its joined cell's furthest atom, of Pd, moved 1.98 Å; less sure, for a rearranged joined cell)", "in the same DFT with Pd₂Si ending in Pd₂Si, Pd at 1.5 Å, Si at 1.9 Å, Pd at 2.2 Å, which ranks 0.25 J/m² behind: contact potential +0.62 eV and work of separation 2.82 J/m², with a bare work function of 4.71 eV for Pd₂Si and Si–C nearest across (its joined cell's furthest atom, of Pd, moved 0.51 Å)"], "bonding": "shortest distance across 1.90 Å (Si–C, the film's atom first); contacts within 1.17 times their covalent radii and 0.7 Å of both atoms' shortest: Si–C 4.5 per nm² at 1.90 Å, Pd–C 4.5 per nm² at 2.11 Å, Pd–Zr 9.0 per nm² at 2.80–3.44 Å", "structure": {"cell_A": [[3.327, 0.0, 0.0], [0.0, 6.654, 0.0], [0.0, 0.0, 40.32]], "symbols": "Zr C Zr C Zr C Zr C Zr C Zr C Zr C Zr C Zr C Zr C Pd Pd Si Pd Si Pd Pd Si Pd Pd Pd Si Pd Si Pd Pd Si Pd Pd Pd Si Pd Si Pd Pd Si Pd", "substrate_atoms": 20, "positions_from_the_learned_potential_A": [[3.32, 6.65, 6.88], [1.66, 1.66, 6.81], [1.66, 1.66, 9.18], [3.32, 6.65, 9.14], [0.0, 0.0, 11.5], [1.66, 1.66, 11.5], [1.67, 1.66, 13.84], [0.0, 0.01, 13.88], [0.0, 6.61, 16.15], [1.67, 1.67, 16.24], [3.32, 3.33, 6.88], [1.66, 4.99, 6.81], [1.66, 4.99, 9.18], [3.32, 3.33, 9.14], [0.0, 3.33, 11.5], [1.66, 4.99, 11.5], [1.66, 5.0, 13.83], [0.0, 3.31, 13.85], [0.0, 3.35, 16.09], [1.67, 4.99, 16.07], [0.01, 5.87, 33.24], [1.67, 3.51, 33.51], [0.01, 1.79, 33.48], [1.67, 1.0, 31.97], [1.67, 5.17, 31.65], [0.01, 3.16, 31.25], [0.01, 6.52, 30.05], [1.67, 1.91, 29.71], [1.67, 4.35, 29.37], [0.01, 2.62, 27.85], [1.67, 0.37, 27.85], [0.01, 5.25, 27.85], [1.67, 4.36, 26.33], [1.67, 1.92, 25.95], [0.01, 6.55, 25.62], [0.01, 3.22, 24.39], [1.67, 5.25, 24.06], [1.67, 1.03, 23.68], [0.01, 5.95, 22.17], [1.67, 3.72, 22.11], [0.01, 1.98, 22.2], [1.67, 1.11, 20.8], [1.67, 5.31, 20.35], [0.01, 3.0, 19.6], [0.01, 0.08, 18.94], [1.67, 1.84, 18.14], [1.67, 4.63, 18.12]], "relaxed_positions_A": [[3.32, 6.65, 6.88], [1.66, 1.66, 6.81], [1.66, 1.66, 9.18], [3.32, 6.65, 9.14], [0.0, 0.0, 11.5], [1.66, 1.66, 11.5], [1.66, 1.67, 13.84], [0.0, 0.02, 13.88], [0.0, 6.61, 16.16], [1.66, 1.67, 16.26], [3.32, 3.33, 6.88], [1.66, 4.99, 6.81], [1.66, 4.99, 9.18], [3.32, 3.33, 9.14], [0.0, 3.33, 11.5], [1.66, 4.99, 11.5], [1.66, 4.99, 13.83], [0.0, 3.32, 13.87], [0.0, 3.36, 16.13], [1.66, 4.99, 16.07], [0.0, 5.81, 33.33], [1.67, 3.46, 33.6], [0.0, 1.74, 33.57], [1.67, 0.95, 32.05], [1.67, 5.12, 31.74], [0.0, 3.11, 31.34], [0.0, 6.47, 30.14], [1.67, 1.86, 29.8], [1.67, 4.3, 29.46], [0.0, 2.57, 27.94], [1.67, 0.32, 27.94], [0.0, 5.2, 27.94], [1.67, 4.31, 26.42], [1.67, 1.87, 26.04], [0.0, 6.5, 25.71], [0.0, 3.17, 24.48], [1.67, 5.2, 24.15], [1.67, 0.98, 23.77], [0.0, 5.92, 22.26], [1.67, 3.68, 22.18], [0.0, 1.93, 22.29], [1.67, 1.1, 20.86], [1.67, 5.29, 20.43], [0.0, 2.97, 19.55], [0.0, 0.15, 18.95], [1.67, 1.83, 18.16], [1.67, 4.73, 18.17]], "largest_force_eV_per_A": 0.019}, "run_times": ["structure search with the learned potential PET-MAD and D3 (47 atoms): 88 s on 16 vCPUs (Intel Xeon).", "r²SCAN+rVV10 relaxation of a slab in our DFT code, 7 runs (20 to 47 atoms): 33 to 401 s each on 16 vCPUs (AMD EPYC, Intel Xeon).", "r²SCAN+rVV10 single point of a slab in our DFT code, 7 runs (20 to 47 atoms): 33 to 279 s each on 16 vCPUs (AMD EPYC, Intel Xeon)."]}